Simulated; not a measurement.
{"formula": "CaTi3O7", "space_group": "Pnma", "property": "large polarons", "method": {"name": "r²SCAN, by Fröhlich's model and Feynman's solution of it, from the band masses, the Born charges and the vibrations at Γ", "program": "dft", "known_error": "In our tests on six simple semiconductors and halides, the electrons' coupling lay within 20% of the value that follows from measurements in five (listed by Devreese, arXiv:cond-mat/0004497) and was half of it in CuCl (whose measured phonon we took from memory), and holes, edges of d or f bands and compounds of Pb, Bi or Po weren't tested."}, "notes": ["Masses are in electron masses, at the polar phonons' energy from each band edge, and α is the Fröhlich coupling. The model leaves out short-range forces, which can trap a carrier whatever its α.", "Here k is in the reciprocal vectors of the cell that is given.", "The remaining notes are on the crystal's structure and ground state.", "In a wide-gap oxide of Ti, V, Nb, Ta, Mo or W, the gap in r²SCAN is typically 0 to 15% below the measured edge of absorption, by our tests."], "structure": {"cell": {"a": 10.282, "b": 10.553, "c": 5.375}, "sites": [["Ca", "4c", 0.0783, 0.25, 0.1924], ["Ti", "4c", 0.2939, 0.25, 0.7075], ["Ti", "8d", 0.1859, 0.5211, 0.7163], ["O", "4c", 0.4564, 0.25, 0.6892], ["O", "8d", 0.0314, 0.5667, 0.7351], ["O", "8d", 0.227, 0.1209, 0.4741], ["O", "8d", 0.2326, 0.1206, 0.9516]], "relaxed_in": "r²SCAN", "starting_structure": "a calculated one from the Materials Project"}, "values": {"electron_frohlich_coupling": null, "electron_polaron_binding_meV": null, "electron_polaron_mass_m_e": null, "hole_frohlich_coupling": 4.77, "hole_polaron_binding_meV": 386, "hole_polaron_mass_m_e": null, "mean_longitudinal_polar_phonon_meV": 76}, "ground_state": {"method": "r²SCAN", "program": "dft", "energy_above_hull_meV_per_atom": 92, "magnetic_order": "none"}, "notes_on_the_results": {"notes": ["ε∞ is 3.73 and ε₀ is 9.96, and 1/ε∞ − 1/ε₀, as a mean over directions, is 0.166. The longitudinal polar modes that screen most lie between 38 and 124 meV. One mean stands for them only roughly.", "Electrons, at Γ: by our interpolation, one of their bands is flat, or curves the other way, in some direction, so no mass is given, and the model isn't applied.", "Holes, at the zone-boundary point k = (0.5, 0, 0): the conductivity mass is 5.7, and α uses ⟨√m⟩² = 4.5, over 2 bands. Summed over the polar modes, α is 4.77, and with a mean phonon of 75 meV the length √(ħ/2mω) is 3.4 Å. The polaron is bound by 386 meV, and its mass is 26. With the band's anisotropy, the coupling adds to the polaron's mass, to first order, as α = 5.97 would in a round band. The bands' mixing, which is left out, would make the polaron heavier. By direction and band, the masses run from about 1.2 to 14 or more, so one mass stands for them only roughly. The polaron's mass counts as no value, since at so strong a coupling it rises steeply with any error in α, and the carrier may trap itself. Many carriers would lie further from the edge than the band was followed, so the conductivity mass and the polaron's mass are rough.", "Each band within 0.12 eV of an edge is calculated out to 0.4 Å⁻¹ from it, and interpolated smoothly between the calculated directions. The conductivity mass is from the carriers' mean squared speed in those bands, by Boltzmann's weights. Their kT is set to two fifths of the phonons' energy, so that a parabolic band's current would be carried at that energy.", "For the coupling and the range of masses, a band is taken as a parabola in each direction, which understates α and the polaron's mass where it flattens further out. Where it doesn't reach the phonons' energy, the parabola is fitted where it comes nearest to that, and is rough. In the coupling, a split-off band counts by its Boltzmann factor at 300 K, or is left out if it's over 0.04 eV away and flat in some direction. A polaron's mass is the conductivity mass times the factor that Feynman's whole solution gives for the ellipsoid that best fits its band."]}, "run_times": {"this_property": ["r²SCAN DFPT Γ-point phonons, permittivity and Born charges with their ground state (44 atoms, 24 k-points, further k-points of its own for the field's response): 9 s on one H100 GPU.", "r²SCAN single point with band energies, 2 runs (44 atoms, 24 k-points, bands at 56 k-points): 36 to 52 s each on 16 vCPUs (Intel Xeon).", "r²SCAN single point with band energies (44 atoms, 24 k-points, bands at 169 k-points): 2.6 min on 16 vCPUs (Intel Xeon).", "Together these used 65 vCPU-minutes and 9 s of an H100."]}}